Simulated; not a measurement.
{"formula": "K3LaSi2O7", "space_group": "P6_3/mmc", "property": "refractive index and optical absorption", "method": {"name": "r²SCAN by independent particles, moved to HSE06's gap, without excitons, local fields, phonons or spin–orbit coupling", "program": "dft", "known_error": "In our tests on 54 crystals with direct gaps over 1.2 eV, it missed the refractive index measured below the gap by 3% on average, while Abbe numbers were about a quarter too high, and absorption near the edge was often only half the measured."}, "notes": ["r²SCAN misplaces the f levels of La, so the transitions from or to them are unreliable.", "The remaining notes are on the crystal's structure and ground state.", "The gap in r²SCAN is typically 20 to 30% too narrow, by our tests."], "values": {"refractive_index_at_long_wavelengths": 1.6, "electronic_permittivity": 2.57, "refractive_index_at_589_nm": 1.62, "birefringence_at_long_wavelengths": 0.004, "birefringence_at_589_nm": 0.004, "abbe_number": 55, "onset_of_direct_absorption_at_1_per_μm_eV": 6.4, "onset_above_band_gap_eV": 1.35, "onset_of_direct_absorption_at_10_per_μm_eV": 7.16, "direct_absorption_at_589_nm_per_μm": 0, "efficiency_of_an_ideal_solar_cell_0.5_μm_thick_by_direct_absorption_percent": 0.0}, "structure": {"cell": {"a": 5.937, "c": 14.522}, "sites": [["K", "2b", 0, 0, 0.25], ["K", "4f", "1/3", "2/3", 0.5854], ["La", "2a", 0, 0, 0], ["Si", "4f", "1/3", "2/3", 0.1368], ["O", "2c", "1/3", "2/3", 0.25], ["O", "12k", 0.1837, 0.3674, 0.1009]], "relaxed_in": "r²SCAN", "starting_structure": "a guess, made by putting other elements into another crystal's structure, and relaxing or resizing it with learned potentials"}, "ground_state": {"method": "r²SCAN", "program": "dft", "energy_above_hull_meV_per_atom": 4, "magnetic_order": "none"}, "notes_on_the_results": {"notes": ["Every transition is moved up by 0.97 eV, which makes the least direct gap 5.05 eV, as in HSE06. That is also its band gap.", "The transition across r²SCAN's least direct gap, at Γ, is forbidden or nearly so: its Kane energy 2|p|²/m is under 0.01 eV. The first transition at that point whose mean Kane energy is 1 eV or more lies 1.34 eV higher.", "Direct absorption that is under 1 per μm, but can still matter in a thick piece, begins at the least direct gap of 5.05 eV.", "The polarisations' onsets lie close together: their spread, from where one reaches 1 per μm to where all do, is 0.06 eV.", "Up to 12 eV, the mean ε₂, smoothed by 0.1 eV, has peaks of 2.6 at 9.5 eV and 2.7 at 10.1 eV.", "The onsets share the error of HSE06's gap. In our tests on crystals other than halides to which it gave 4 to 6 eV, HSE06 missed 14 measured band gaps by 0.4 eV on average, nearly always too narrow, and 28 edges of absorption by as much, either way."]}, "run_times": {"this_property": ["HSE06 single point with band energies (26 atoms, 32 k-points, bands at 2 k-points): 31 s on 16 vCPUs (AMD EPYC).", "r²SCAN single point with independent-particle optics (26 atoms, 50 k-points, 201 bands, k·p interpolation between the k-points): 84 s on 4 vCPUs (AMD EPYC).", "r²SCAN single point with independent-particle optics (26 atoms, 50 k-points, 1 k-point for the optics, 73 empty bands): 27 s on 4 vCPUs (AMD EPYC).", "Together these used 16 vCPU-minutes."]}}